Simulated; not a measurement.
{"formula": "Au4In3Ga4", "space_group": "Immm", "property": "optical response and colour of a metal", "method": {"name": "r²SCAN", "program": "dft", "known_error": "In our tests on 21 metals, its reflectance near 633 nm missed the measured one by 4 percentage points in the median, but by 19 to 28 in copper, TiN and AuAl₂, and in an earlier test by 38 in VN."}, "notes": ["The spectrum is that of independent particles, without local fields or spin–orbit coupling. The free electrons' damping isn't calculated, but taken as 0.1 eV. The transitions between bands are smeared by 0.1 eV, and their lifetimes, which would smooth peaks and dips, are left out.", "A reflectance is a flat surface's at normal incidence, and the colour is that of its mirror reflection in daylight. They and ε are means over polarisations. The film is free-standing and has that mean ε, and the sunlight is AM1.5G. The sphere is far smaller than the wavelength, and a value for a range is a mean over photon energy.", "r²SCAN puts the filled d bands of Au too high, so any transitions from them begin too low, in a true metal by some tenths of an eV.", "The lowest plasmon is taken as the first energy at which ε₁ rises through zero with an ε₂ under 2, or under 5 if that zero is sharp. The strongest peak of energy loss can lie far higher. Over 8 eV ε₁ often grazes zero, so the plasmon can be many eV wide, and another zero could have counted. Its energy hasn't been tested against measurement."], "values": {"unscreened_plasma_energy_of_free_electrons_eV": 6.37, "least_unscreened_plasma_energy_over_polarisations_eV": 5.46, "polarisation_of_plasmon_and_onset": "along a", "lowest_plasmon_eV": 10.57, "interband_onset_eV": null, "reflectance_percent": {"450 nm": 76, "550 nm": 78, "633 nm": 79, "650 nm": 79}, "permittivity_at_633_nm": {"ε1": -26, "ε2": 24}, "interband_ε2": {"0.5 eV": 111, "0.75 eV": 99, "1 eV": 76, "1.25 eV": 55, "1.5 eV": 39, "2 eV": 23, "3 eV": 10, "5 eV": 3.2}, "plasmonic_quality_−ε1/ε2_at_633_nm": 1.1, "colour_CIELAB": {"L*": 91, "a*": 0, "b*": 2, "C*": 2}, "sunlight_absorbed_by_an_opaque_piece_percent": 20, "daylight_through_a_10_nm_film_percent": 16, "width_of_hyperbolic_range_eV": 0.0, "absorption_of_a_small_sphere_in_water_um2_per_um3": {"400 to 700 nm": 9.0, "700 to 1350 nm": 2.0}, "mean_interband_ε2_from_800_to_2500_nm": 74}, "structure": {"cell": {"a": 3.722, "b": 8.165, "c": 14.52}, "sites": [["Au", "4g", 0, 0.2362, 0], ["Au", "4i", 0, 0, 0.2695], ["In", "2c", 0.5, 0.5, 0], ["In", "4j", 0.5, 0, 0.1042], ["Ga", "8l", 0, 0.2927, 0.1758]], "relaxed_in": "r²SCAN", "starting_structure": "a calculated one from the Alexandria database"}, "ground_state": {"method": "r²SCAN", "program": "dft", "energy_above_hull_meV_per_atom": 99, "magnetic_order": "none"}, "notes_on_the_results": {"notes": ["The free electrons' plasma energy is 6.37 eV (7.0 along a, 5.5 along b and 6.6 along c). The plasmon is given for light polarised along a, where the crystal conducts best. With the transitions between bands, the lowest plasmon lies at 10.57 eV, where that polarisation's ε₁ rises through zero and ε₂, with the free electrons' part, is 1.2.", "For light polarised along a, the ε₂ of the transitions between bands is already over 1 at 0.3 eV, the lowest energy that is looked at, so no onset is given. A clear window, in which it stays under 1 just above the plasmon, is looked for only where the plasmon lies under 5 eV.", "At 633 nm, depending on the polarisation, it reflects 84% along a, 75% along b and 77% along c, a contrast of 9 points.", "The absorption of a small sphere of it in water has no strong, clear peak between 0.5 and 5 eV, but rises to 166 μm² per μm³ by 5 eV. The sphere's plasmon needs ε₁ near −3.5 and a small ε₂."]}, "run_times": {"this_property": ["r²SCAN single point with independent-particle optics (11 atoms, 288 k-points, 144-point k-mesh for the optics, 151 bands, k·p interpolation between the k-points): 2.8 min on 4 vCPUs (Intel Xeon)."]}}